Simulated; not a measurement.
{"formula": "Mg8Rh2Ga", "space_group": "C2/m", "property": "Bader charges", "method": {"name": "r²SCAN, with Bader's analysis of the density", "program": "our DFT code", "known_error": "In our tests on over 100 crystals, our DFT code's and VASP's mean charges of an element differed by 0.01 e in the median, and by about 0.3 e at most, in perchlorates, where our DFT code's match a calculation with all the electrons."}, "notes": ["Sites are numbered by element in the order of the structure's list, and are given only where an element's atoms differ by 0.05 e or more.", "A Bader charge is not an oxidation state: in a salt it's usually smaller, and in an alloy it also counts how the atoms share the space.", "Our own script averages the atoms' charges, and gives any maximum of the density on a bond between two like atoms of a non-metal or metalloid to those atoms.", "Electrons between the atoms, as in an electride, count as an atom's unless the density has a maximum there."], "values": {"mean_charges_e": {"Mg": 1.44, "Rh": -4.36, "Ga": -2.8}, "charges_of_unlike_sites_e": {"Mg1": 1.46, "Mg2": 1.46, "Mg3": 1.47, "Mg4": 1.37}, "mean_basin_volumes_Å3": {"Mg": 7.3, "Rh": 49.4, "Ga": 44.1}}, "structure": {"cell": {"a": 14.424, "b": 4.466, "c": 6.802, "beta": 113.11}, "sites": [["Mg", "4i", 0.1204, 0, 0.4562], ["Mg", "4i", 0.1776, 0, 0.9223], ["Mg", "4i", 0.3348, 0, 0.7677], ["Mg", "4i", 0.4638, 0, 0.2681], ["Rh", "4i", 0.2941, 0, 0.3451], ["Ga", "2a", 0, 0, 0]], "relaxed_in": "r²SCAN", "starting_structure": "a calculated one from the Alexandria database"}, "ground_state": {"method": "r²SCAN", "program": "our DFT code", "energy_above_hull_meV_per_atom": 49, "magnetic_order": "none"}, "run_times": {"this_property": ["Our DFT code, r²SCAN single point with Bader charges (11 atoms, 432 k-points): 14 s on 16 vCPUs (AMD EPYC)."]}}